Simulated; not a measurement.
{"title": "HF breaking the Si–Si back bond of (*Si)(*SiH)₂SiF, on Si(110), with one H on each top Si atom", "sort": "cleavage of a back bond", "process": "chemical etching, by neutral molecules or atoms in a vacuum, with no ions, light or solvent", "equation": "(*Si)(*SiH)₂SiF + HF(g) → (*SiH)₂SiF₂ + *SiH", "notation": "A star marks an atom that is bound to the rest of the solid, a dot a dangling bond, and (g) one molecule or atom in the gas.", "surface": "Si(110), with one H on each top Si atom. On the reacting Si atom, F took the place of H.", "molecules": ["HF, hydrogen fluoride"], "series": [{"series": "A molecule breaks one of a surface atom's bonds (the proton's relay: none; the surface: Si(110), with one H on each top Si atom; the site: 1; the bond: to *Si (a back bond); the atom's end groups: F; the atom's bonds to the solid: 3)", "what_changes": "the etchant", "here": "HF"}, {"series": "A molecule breaks one of a surface atom's bonds (the etchant: HF; the surface: Si(110), with one H on each top Si atom; the site: 1; the bond: to *Si (a back bond); the atom's end groups: F; the atom's bonds to the solid: 3)", "what_changes": "the proton's relay", "here": "none"}, {"series": "A molecule breaks one of a surface atom's bonds (the etchant: HF; the proton's relay: none; the surface: Si(110), with one H on each top Si atom; the site: 1; the atom's end groups: F; the atom's bonds to the solid: 3; the kind of bond: one to the solid)", "what_changes": "the bond", "here": "to *Si (a back bond)"}, {"series": "A molecule breaks one of a surface atom's bonds (the etchant: HF; the proton's relay: none; the surface: Si(110), with one H on each top Si atom; the site: 1; the bond: to *Si (a back bond); the atom's bonds to the solid: 3)", "what_changes": "the atom's end groups", "here": "F"}, {"series": "A molecule breaks one of a surface atom's bonds (the etchant: HF; the proton's relay: none; the atom's end groups: F; the atom's bonds to the solid: 3; the kind of bond: one to the solid)", "what_changes": "the surface and its site, and where an atom has unlike bonds the one that breaks", "here": "Si(110), with one H on each top Si atom; site 1; (*Si)(*SiH)₂SiF; bond to *Si (a back bond)"}, {"series": "A molecule breaks one of a surface atom's bonds (the etchant: HF; the proton's relay: none; the surface: Si(110), with one H on each top Si atom; the site: 1; the atom's end groups at first: F; the kind of bond: one to the solid; the earlier steps' gas: HF)", "what_changes": "the number of earlier steps on that atom, and where an atom has unlike bonds the one that breaks", "here": "0, (*Si)(*SiH)₂SiF, bond to *Si (a back bond)"}, {"series": "A molecule breaks one of a surface atom's bonds (the etchant: HX; the proton's relay: none; the surface: Si(110), with one H on each top Si atom; the site: 1; the bond: to *Si (a back bond); the atom's end groups: X; the atom's bonds to the solid: 3)", "what_changes": "the halogen X", "here": "F"}], "method": {"slab": "The slab was cut from the bulk crystal, with 5 atomic layers and an H-capped back. The lowest layer and its H are held. For this record DFT relaxed all but the 24 held atoms of the slab's 84 (Si₆₀H₂₃F), in a periodic cell of 11.53 by 10.87 Å at 90° (1.25 nm²) that is 25 Å high. The cell's sides and the held atoms' places were set beforehand, with our DFT code, another plane-wave PAW code.", "dft": "Plane-wave PAW DFT in VASP 6.6.1, with a cutoff of 500 eV, a 2×2 mesh of k-points shifted from Γ by 0.5 and 0.5 of a step, Gaussian smearing of 0.01 eV and a dipole correction. Each gas is one molecule in a box, at the same cutoff. The PAW datasets are VASP's F_GW_new, H_GW and Si, whose projectors are applied in real space on slabs. Structures were converged on r²SCAN+rVV10's own forces, to 0.03 eV/Å unless a doubt says otherwise, by our optimiser, in which a learned potential only chooses the next point. Each energy is then a single point from a fresh start, with its total moment held at a whole number. Where a closed shell on a slab had orbitals that polarise easily, or a narrow gap, a start with opposed moments was tried too, and a triplet if that won, if the gap was narrow or, in r²SCAN+rVV10, if one atom had filled and empty levels close together. A molecule with a small gap was tried at other total moments. Other methods began from r²SCAN+rVV10's moments, and on a slab kept an open shell's total. The lowest state is given, and that search can miss a lower one. The values in HSE06-D3(BJ), rev-vdW-DF2 and RPBE are such single points on r²SCAN+rVV10's structures, and not those methods' own minima or saddles. RPBE has no dispersion term, so can put a state that dispersion binds, as it does a large adsorbed molecule, far too high. Short launches in RPBE start each run, seed its spins, and print the charges of r²SCAN+rVV10's orbitals, which they then hold still. Their energies and forces, of which VASP can warn, aren't used. HSE06's exact exchange is on VASP's coarser grid (PRECFOCK = Fast), which by an estimate puts about 1% of such cases off by 0.02 to 0.05 eV, or over 10% of a small value.", "search": "Paths were searched with the potential PET-MAD (PET-MAD-S 1.6, learned from r²SCAN without spin), with D3(BJ) added. From 1 choice of reacting atoms it relaxed 106 poses with the bonds half made, tried to climb from 12 of them to saddles, and drove the bonds from 10 other starts, and found 18 paths, repeats included. 4 of the lowest paths were then tried in DFT. The record gives one that runs downhill from the gas if there is one, and otherwise the lowest, preferring those without side reactions. Each saddle has a negative curvature in DFT, and was followed down on both sides. A lower path, or another reaction altogether, may exist. Any barrier between the gas and the path's start wasn't searched for in DFT. Beside those counts, a second search from 33 new starts, with another learned potential, offered DFT one further path. The lowest product was also sought by a second search, from new starts.", "clusters": "A value “on a cluster” is the slab's in HSE06-D3(BJ), plus the named method's less HSE06-D3(BJ)'s on H16F2Si7, which is cut from each structure around the reacting atoms, with H on its 13 cut bonds. A gas is its own cluster. Those runs are PySCF's, all-electron and scalar-relativistic (X2C), with density fitting and no counterpoise correction. The functionals are in x2c-TZVPPall with added diffuse functions, and the VV10 and rVV10 terms are evaluated on densities that were converged without them. CCSD(T) is on restricted Hartree–Fock orbitals in x2c-TZVPPall, with a frozen core, and without the empty natural orbitals that MP2 and HSE06 hardly fill. MP2 adds those orbitals and the step to x2c-QZVPPall with diffuse functions, without extrapolating. Whatever the cluster leaves out, such as most of a molecule's binding by dispersion, stays the hybrid's. As a test of the cut, the change from r²SCAN+rVV10 to HSE06-D3(BJ) in the barrier differs by 0.03 eV between cluster and slab, or 2% of that value. In six steps of deposition, ωB97M-V's values on a cluster lay a mean 0.07 eV (6%) from its values on the whole slab in our DFT code, mostly binding more, and 0.19 eV (25%) for one adsorption.", "zero_point_terms": "They are harmonic, from the vibrations of 12 atoms at and around the reacting bonds, with all the others held. DFT's are from central differences of 0.03 Å, which soften the turning of an X–H, so that a free H₂'s or HF's reads up to about 200i cm⁻¹. "}, "known_errors": ["Where 17 saddles from the same search were set against experiments, mostly for small molecules on silicon and metals, r²SCAN+rVV10's energy from the gas was off by 0.38 eV on average (70% of their mean size), and too low in 16. Against seven measured activation energies of eliminations from silanes, halodisilanes and germanes in the gas, r²SCAN+rVV10 with zero-point terms was off by 0.18 eV on average (8%), and missed our mark on the changes between like reactions (0.28 eV off, or about 100% of their mean size). On those molecules ωB97M-V (7%) and CCSD(T) (5%) met our marks. The highest step of one atom's removal didn't predict the measured activation energies of eight whole etches of Si and SiO₂, and missed our mark. Three of those, all by halogens or their atoms, had a stage for which no path to a stable product was found, and the other five were off by 0.8 eV on average (about 80%). These checks, and any counts of repeated searches, are from calculations in our DFT code, another code. The quickest 26 of 28 steps that were searched afresh in both codes had the same sort of outcome, though in one a search found only a part of the path. Their r²SCAN+rVV10 barriers and other energies differed by a mean 0.018 eV (under 2%), and by at most 0.05 eV but for two reaction energies (0.13 and 0.28 eV), whose searches probably found different products. The other 2 weren't compared.", "In a random 44 steps with a whole barrier, a harder search from another seed moved that by a mean 0.04 eV (3%), and lowered no highest saddle by over 0.05 eV, but in two it found only a barrier 0.3 or 0.5 eV (5 or 48%) higher. Of eight with a partial or stray path, it lowered one by 1.05 eV (75% of those barriers' mean). Of 11 with no barrier, it gave a saddle in one. ", "Energies are electronic ones, extrapolated to no smearing, with no zero-point, thermal or entropy terms and no spin–orbit coupling. They hold for this slab and coverage, and the slab's size wasn't varied for this case."], "reacting_bonds": {"mechanism_searched": "The reacting Si atom gains F, and the Si atom from which it parts gains H.", "site_and_mechanism": "directly", "bonds_to_form": ["Si49–F85", "Si46–H86"], "bonds_to_break": ["F85–H86", "Si49–Si46"]}, "outcome": "One saddle was found on the path.", "values": [{"quantity": "barrier", "definition": "The energy of the saddle less that of the path's start.", "eV": {"r²SCAN+rVV10": 1.75, "CCSD(T) on a cluster": 2.05, "HSE06-D3(BJ)": 1.87, "rev-vdW-DF2": 1.69, "RPBE": 1.87, "ωB97M-V on a cluster": 1.89}, "agreement": "The slab's 3 methods with dispersion span 0.18 eV, or 10% of r²SCAN+rVV10's value.", "zero_point_term_to_add_eV": {"r²SCAN+rVV10": -0.08}}, {"quantity": "saddle's energy from the gas", "definition": "The energy of the saddle less that of the reactants apart. It's negative where the saddle lies below the gas's level.", "eV": {"r²SCAN+rVV10": 1.45, "CCSD(T) on a cluster": 1.79, "HSE06-D3(BJ)": 1.6, "rev-vdW-DF2": 1.42, "RPBE": 1.79, "ωB97M-V on a cluster": 1.63}, "agreement": "The slab's 3 methods with dispersion agree on the sign, and span 0.18 eV, or 12% of r²SCAN+rVV10's value. RPBE, without dispersion, has the same sign as r²SCAN+rVV10.", "zero_point_term_to_add_eV": {"r²SCAN+rVV10": -0.02}}, {"quantity": "reverse barrier", "definition": "The energy of the saddle less that of the path's end.", "eV": {"r²SCAN+rVV10": 2.45, "CCSD(T) on a cluster": 2.74, "HSE06-D3(BJ)": 2.38, "rev-vdW-DF2": 2.31, "RPBE": 2.45, "ωB97M-V on a cluster": 2.64}, "agreement": "The slab's 3 methods with dispersion span 0.14 eV, or 6% of r²SCAN+rVV10's value.", "zero_point_term_to_add_eV": {"r²SCAN+rVV10": -0.04}}, {"quantity": "adsorption energy", "definition": "The energy of the path's start less that of the reactants apart. It's negative where the gas binds, before it reacts. Only places near the reacting sites were searched.", "eV": {"r²SCAN+rVV10": -0.3, "CCSD(T) on a cluster": -0.25, "HSE06-D3(BJ)": -0.27, "rev-vdW-DF2": -0.27, "RPBE": -0.09, "ωB97M-V on a cluster": -0.26}, "agreement": "The slab's 3 methods with dispersion agree on the sign, and span 0.03 eV, or 10% of r²SCAN+rVV10's value. RPBE, without dispersion, has the same sign as r²SCAN+rVV10.", "zero_point_term_to_add_eV": {"r²SCAN+rVV10": 0.06}}, {"quantity": "reaction energy", "definition": "The energy of the path's end less that of the reactants apart. It's negative where the step releases energy. The product is the minimum in which this path ends, and may not be the lowest.", "eV": {"r²SCAN+rVV10": -1.01, "CCSD(T) on a cluster": -0.94, "HSE06-D3(BJ)": -0.78, "rev-vdW-DF2": -0.89, "RPBE": -0.66, "ωB97M-V on a cluster": -1.01}, "agreement": "The slab's 3 methods with dispersion agree on the sign, and span 0.23 eV, or 23% of r²SCAN+rVV10's value. RPBE, without dispersion, has the same sign as r²SCAN+rVV10.", "zero_point_term_to_add_eV": {"r²SCAN+rVV10": 0.02}}], "rate_constants": {"about": "log₁₀ of rates in s⁻¹ over one saddle at one site, by harmonic transition-state theory. Each takes its method's energies, and r²SCAN+rVV10's quantum vibrations of the atoms that the zero-point terms cover, with those under 50 cm⁻¹ raised to that. The spread is that of the methods with dispersion. It isn't the whole error, since tunnelling, other paths, anharmonic motion and the other atoms' entropy are left out. None is given where a barrier is too low for the theory, or from a molecule that the method binds by under 3kT. They haven't been checked against measurements, and aren't rates of growth or etching.", "tables": [{"of": "From the gas over the saddle. It's for a free site and an ideal gas at 1 Torr, and holds while adsorbed molecules mostly desorb again. None is given where they would mostly fill the site.", "rates": [{"celsius": 25, "log10_per_second": {"r²SCAN+rVV10": -20.9, "CCSD(T) on a cluster": -26.7, "HSE06-D3(BJ)": -23.5, "rev-vdW-DF2": -20.4, "RPBE": -26.6, "ωB97M-V on a cluster": -23.9}, "spread_in_decades": 6.3}, {"celsius": 250, "log10_per_second": {"r²SCAN+rVV10": -10.5, "CCSD(T) on a cluster": -13.9, "HSE06-D3(BJ)": -12.0, "rev-vdW-DF2": -10.3, "RPBE": -13.8, "ωB97M-V on a cluster": -12.3}, "spread_in_decades": 3.6}, {"celsius": 600, "log10_per_second": {"r²SCAN+rVV10": -4.9, "CCSD(T) on a cluster": -6.9, "HSE06-D3(BJ)": -5.8, "rev-vdW-DF2": -4.8, "RPBE": -6.9, "ωB97M-V on a cluster": -6.0}, "spread_in_decades": 2.1}]}, {"of": "From the path's start over the saddle. The molecule can desorb instead, so this doesn't rank gases by how readily they react.", "rates": [{"celsius": 25, "log10_per_second": {"r²SCAN+rVV10": -16.3, "CCSD(T) on a cluster": -21.3, "HSE06-D3(BJ)": -18.4, "rev-vdW-DF2": -15.3, "RPBE": null, "ωB97M-V on a cluster": -18.6}, "spread_in_decades": 6.0}, {"celsius": 250, "log10_per_second": {"r²SCAN+rVV10": -4.1, "CCSD(T) on a cluster": -7.0, "HSE06-D3(BJ)": -5.3, "rev-vdW-DF2": -3.6, "RPBE": null, "ωB97M-V on a cluster": -5.5}, "spread_in_decades": 3.4}, {"celsius": 600, "log10_per_second": {"r²SCAN+rVV10": 2.3, "CCSD(T) on a cluster": null, "HSE06-D3(BJ)": null, "rev-vdW-DF2": null, "RPBE": null, "ωB97M-V on a cluster": null}}]}, {"of": "Backwards from the path's end over the saddle.", "rates": [{"celsius": 25, "log10_per_second": {"r²SCAN+rVV10": -28.1, "CCSD(T) on a cluster": -32.8, "HSE06-D3(BJ)": -26.9, "rev-vdW-DF2": -25.7, "RPBE": -27.9, "ωB97M-V on a cluster": -31.3}, "spread_in_decades": 7.1}, {"celsius": 250, "log10_per_second": {"r²SCAN+rVV10": -10.4, "CCSD(T) on a cluster": -13.1, "HSE06-D3(BJ)": -9.7, "rev-vdW-DF2": -9.0, "RPBE": -10.3, "ωB97M-V on a cluster": -12.2}, "spread_in_decades": 4.1}, {"celsius": 600, "log10_per_second": {"r²SCAN+rVV10": -0.9, "CCSD(T) on a cluster": -2.5, "HSE06-D3(BJ)": -0.5, "rev-vdW-DF2": -0.1, "RPBE": -0.8, "ωB97M-V on a cluster": -2.0}, "spread_in_decades": 2.4}]}]}, "notes": ["A separate search over sites and conformers found no product of this equation alone that lies more than 0.05 eV below this path's."], "states": {"about": "All of these are r²SCAN+rVV10's, unless a key names another method. An atom's number is its place in the cell, and a bonded neighbour is any atom within about 1.3 times the sum of the covalent radii, which at a saddle can be a mere contact. Energies count from the surface before the step, with any arriving gas far away. An imaginary wavenumber is from DFT's curvature along a direction that the optimiser's model gave, so its size is roughly a lower limit. Stiff vibrations are the harmonic ones above 1300 cm⁻¹, of the atoms around the reacting bonds alone. A slab's gap and edges are those of the whole thin slab at its k-points, surface states and underside included, so they aren't the material's own. Those points omit Γ, so they can overstate even the slab's gap, and serve only to compare states. Where a molecule has no bound empty level, its LUMO is a state of its box. The dipole is the whole cell's, and is positive where its positive end is on top. Bader's charges are left out where their basins were doubtful, and on a slab with covalent bonds between like atoms, where their signs can mislead. Hirshfeld's are on another scale, and are usually several times smaller. ", "in_order": [{"state": "the surface before the step", "is": "a minimum", "lengths_Å": {"Si49–Si46": 2.35}, "stiff_vibrations_per_cm": [2146, 2149], "bonded_neighbours_Å": {"Si46": "Si49 2.35, Si28 2.35, Si37 2.35, Si39 2.35", "Si49": "F84 1.62, Si58 2.34, Si56 2.35, Si46 2.35"}, "hirshfeld_charges_e": {"Si46": -0.01, "Si49": 0.18}, "gap_eV": {"r²SCAN+rVV10": 2.08, "HSE06-D3(BJ)": 2.51}, "band_edges_from_the_vacuum_eV": {"r²SCAN+rVV10": {"highest_filled": -5.45, "lowest_empty": -3.37}, "HSE06-D3(BJ)": {"highest_filled": -5.7, "lowest_empty": -3.18}}, "dipole_e_Å": -0.1}, {"state": "the arriving gas", "is": "a molecule of HF", "lengths_Å": {"F85–H86": 0.92}, "stiff_vibrations_per_cm": [4055], "bonded_neighbours_Å": {"F85": "H86 0.92", "H86": "F85 0.92"}, "hirshfeld_charges_e": {"F85": -0.22, "H86": 0.22}, "homo_lumo_gap_eV": {"r²SCAN+rVV10": 9.72, "HSE06-D3(BJ)": 10.73}}, {"state": "the path's start", "is": "a minimum", "energy_eV": -0.3, "lengths_Å": {"Si49–F85": 4.3, "Si46–H86": 4.44, "F85–H86": 0.93, "Si49–Si46": 2.35}, "stiff_vibrations_per_cm": [2151, 2153, 3841], "bonded_neighbours_Å": {"Si46": "Si49 2.35, Si28 2.35, Si39 2.35, Si37 2.35", "Si49": "F84 1.65, Si58 2.34, Si56 2.34, Si46 2.35", "F85": "H86 0.93", "H86": "F85 0.93"}, "hirshfeld_charges_e": {"Si46": -0.01, "Si49": 0.18, "F85": -0.22, "H86": 0.15}, "gap_eV": {"r²SCAN+rVV10": 2.08, "HSE06-D3(BJ)": 2.51}, "dipole_e_Å": -0.33}, {"state": "the saddle", "is": "a saddle", "energy_eV": 1.45, "lengths_Å": {"Si49–F85": 1.99, "Si46–H86": 2.01, "F85–H86": 1.01, "Si49–Si46": 2.9}, "angles_deg": {"H86–F85–Si49": 85, "Si46–Si49–F85": 72, "F85–H86–Si46": 156, "Si49–Si46–H86": 48}, "imaginary_wavenumber_per_cm": 292, "stiff_vibrations_per_cm": [2142, 2143, 2422], "bonded_neighbours_Å": {"Si46": "Si28 2.36, Si39 2.37, Si37 2.37, Si49 2.90", "Si49": "F84 1.63, F85 1.99, Si58 2.33, Si56 2.33, Si46 2.90", "F85": "H86 1.01, Si49 1.99", "H86": "F85 1.01"}, "hirshfeld_charges_e": {"Si46": -0.04, "Si49": 0.25, "F85": -0.06, "H86": 0.1}, "gap_eV": {"r²SCAN+rVV10": 1.99, "HSE06-D3(BJ)": 2.43}, "dipole_e_Å": -0.19}, {"state": "the path's end", "is": "a minimum", "energy_eV": -1.01, "lengths_Å": {"Si49–F85": 1.6, "Si46–H86": 1.49, "F85–H86": 2.41, "Si49–Si46": 3.9}, "stiff_vibrations_per_cm": [2141, 2142, 2153], "bonded_neighbours_Å": {"Si46": "H86 1.49, Si28 2.33, Si37 2.34, Si39 2.34", "Si49": "F85 1.60, F84 1.60, Si58 2.37, Si56 2.37", "F85": "Si49 1.60", "H86": "Si46 1.49"}, "hirshfeld_charges_e": {"Si46": 0.06, "Si49": 0.34, "F85": -0.18, "H86": -0.08}, "gap_eV": {"r²SCAN+rVV10": 2.11, "HSE06-D3(BJ)": 2.55}, "dipole_e_Å": -0.25}]}, "structures": {"about": "Positions in Å of the reacting groups and the atoms that hold them, with the vacuum along +z. The minima and saddles are r²SCAN+rVV10's. The slab is periodic in its plane, so two bonded atoms may be printed a cell apart.", "the path's start": "Si28 5.77 4.08 11.04; Si37 3.84 1.35 12.96; Si39 7.69 1.35 12.96; Si46 5.77 2.70 12.94; Si49 5.77 4.11 14.82; Si56 3.83 5.43 14.87; Si58 7.70 5.43 14.87; F84 5.77 3.15 16.16; F85 5.75 1.03 17.83; H86 5.76 1.79 17.28", "the saddle": "Si28 5.76 4.09 11.08; Si37 3.88 1.38 12.96; Si39 7.65 1.38 12.96; Si46 5.77 2.82 13.08; Si49 5.77 4.54 15.41; Si56 3.72 5.53 14.89; Si58 7.81 5.53 14.89; F84 5.77 4.81 17.02; F85 5.75 2.65 16.03; H86 5.75 2.42 15.05", "the path's end": "Si28 5.77 4.08 11.00; Si37 3.84 1.35 12.96; Si39 7.70 1.35 12.96; Si46 5.77 2.67 12.87; Si49 5.77 4.97 16.02; Si56 3.72 5.61 15.01; Si58 7.81 5.61 15.01; F84 5.77 5.74 17.42; F85 5.77 3.42 16.44; H86 5.77 3.60 14.04"}, "run_times": ["search for the step's paths with the learned potential PET-MAD and D3(BJ) (86 atoms): 1,443 s on 16 vCPUs (AMD EPYC).", "starts for a second search with the learned potential PET-MAD and D3(BJ) (86 atoms): 258 s on 8 vCPUs (AMD EPYC).", "searches for saddles and their ends with a learned potential, and not DFT (86 atoms): 24 s on one shared H100.", "single points on a second search's paths with the learned potential PET-MAD and D3(BJ) (86 atoms): 28 s on 4 vCPUs (AMD EPYC).", "search for the lowest product with the learned potential PET-MAD and D3(BJ) (86 atoms): 208 s on 16 vCPUs (AMD EPYC).", "first guesses at the step's saddles with the learned potential PET-MAD and D3(BJ) (86 atoms): 248 s on 16 vCPUs (AMD EPYC).", "relaxations with a learned potential, and not DFT (86 atoms): 36 s on one shared H100.", "checks of the proposed structures with the learned potential PET-MAD and D3(BJ) (86 atoms): 27 s on 8 vCPUs (AMD EPYC).", "single points of a molecule or a capped cluster in HSE06-D3(BJ), ωB97M-V, r²SCAN+rVV10, in a triple-zeta basis, in PySCF, 5 runs (2 to 25 atoms): 10 to 278 s each on 8 vCPUs (AMD EPYC).", "CCSD(T) of a molecule or a capped cluster in a triple-zeta basis, with MP2 in a quadruple-zeta one, in PySCF, 4 runs (23 to 25 atoms): 626 to 1,314 s each on 16 vCPUs (AMD EPYC, Intel Xeon).", "CCSD(T) of a molecule or a capped cluster in a triple-zeta basis, with MP2 in a quadruple-zeta one, in PySCF (2 atoms): 10 s on 8 vCPUs (AMD EPYC)."]}